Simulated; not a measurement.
{"formula": "TlNiCoCl6", "space_group": "P312", "property": "band gap", "method": {"name": "HSE06, without phonons or spin–orbit coupling, but for the values that name the coupling", "program": "dft", "known_error": "In our tests on 44 magnetic insulators of 3d metals, HSE06 missed the measured gap, mostly an edge of absorption, by 0.7 eV on average, and was usually too wide."}, "notes": ["The least direct gap is taken within one spin.", "If this gap lies between the filled and the empty d levels of Co, HSE06 may overstate it, since in pyrite it sets such levels over 1 eV farther apart than GW does (Zhang and Jiang, 2021, Front. Chem. 9, 747972).", "HSE06's band edges were sought on its k-mesh, at points where the ground state's bands lie at or near their edges, and where its own levels pointed to a narrower gap. So a place that symmetry doesn't fix is usually taken from those bands, and is only rough.", "That is with the moments along c, and is only an estimate, since a magnet's band edges may be other states in the two methods.", "Coordinates of k are in the reciprocal axes of the conventional cell.", "The remaining notes are on the crystal's structure and ground state.", "r²SCAN+U+rVV10 can choose the wrong magnetic order, or give one to a crystal that really has none."], "caution": "The crystal's structure or ground state is in some doubt; see the notes after the results.", "values": {"band_gap_eV": 2.49, "gap_type": "indirect", "valence_top_at": "near k = (0.67, −0.33, 0.17)", "conduction_bottom_at": "near k = (0.66, −0.32, 0.39)", "least_direct_gap_eV": 2.57, "least_direct_gap_at": "near k = (0.67, −0.33, 0.24)", "band_gap_with_spin_orbit_eV": 2.44, "sizes_of_the_largest_moments_within_atomic_spheres_μB": {"Ni": 1.68}}, "structure": {"cell": {"a": 6.048, "c": 7.046}, "sites": [["Tl", "1a", 0, 0, 0], ["Ni", "1d", "1/3", "2/3", 0.5], ["Co", "1f", "2/3", "1/3", 0.5], ["Cl", "6l", 0.3722, 0.015, 0.6866]], "relaxed_in": "r²SCAN+U+rVV10 (U = 2.4 eV on Ni and 2.3 eV on Co)", "starting_structure": "a calculated one from the Alexandria database"}, "ground_state": {"method": "r²SCAN+U+rVV10", "program": "dft", "energy_above_hull_meV_per_atom": 137, "band_gap_eV": 1.62, "band_gap_with_spin_orbit_eV": 1.57, "magnetic_order": "ferromagnetic", "kind_of_order_is_decided_in_this_method": false}, "notes_on_the_results": {"notes": ["At their nearest, the two edges' k-points lie 0.20 Å⁻¹ apart.", "Both edges belong to the majority spin.", "The gap with spin–orbit coupling is HSE06's, less the 0.05 eV that the coupling takes from the gap in r²SCAN+U+rVV10 on this structure.", "The remaining notes are on the crystal's structure and ground state.", "The magnetic order is undecided, since the lowest states are too close to rank with confidence."]}, "run_times": {"this_property": ["HSE06 single point with band energies (9 atoms, 36 k-points, bands at 6 k-points, spin-polarised): 64 s on 16 vCPUs (AMD EPYC)."]}}